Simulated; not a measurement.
{"formula": "Sc2Fe2Ga", "space_group": "Immm", "property": "magnetocrystalline anisotropy and orbital moments", "method": {"name": "r²SCAN with spin–orbit coupling, in the projected form, by second variation, summed by tetrahedra", "program": "dft", "known_error": "On 20 ferromagnetic metals in our tests, given their measured structures and orders, it had the measured easy direction for 16 and the anisotropy constant within a factor of two for 10, but another order can reverse its sign. r²SCAN has no unique form for spins that can tilt. On 60 random magnets with small cells, in the DFT code but with smearing, older PAW data and coarser k-meshes, the spin–orbit part in its multicollinear form, which we trust less, differed from the projected form's by a median of 21%, and had the other sign for 6. In the projected form, second variation came within 10% of self-consistent runs for 56 of the 58 of those that had both."}, "notes": ["These values belong to the calculated collinear order, which may well not be the real one, and another order would have others.", "The anisotropy is for 0 K, and includes the dipolar energy. We haven't tested the orbital moments against measurements.", "The remaining notes are on the crystal's structure and ground state.", "r²SCAN puts the magnetic metals Cr, Fe and Co too low in energy beside many of their compounds, so one that has been made can seem unstable, most of all where that element is among its competing phases.", "r²SCAN can give a metal moments that are too large, or that the real one lacks, and can choose the wrong order."], "structure": {"cell": {"a": 4.157, "b": 5.084, "c": 7.907}, "sites": [["Sc", "4i", 0, 0, 0.3059], ["Fe", "4g", 0, 0.2662, 0], ["Ga", "2b", 0, 0.5, 0.5]], "relaxed_in": "r²SCAN", "starting_structure": "a calculated one from the Alexandria database"}, "values": {"anisotropy_constant_MJ_per_m3": 0.15, "anisotropy_energy_meV_per_magnetic_atom": 0.04, "easy_axis": "c", "hard_axis": "b", "direction_is_clear_of_the_k_point_error": true, "orbital_moments_μB": {"spins along c": {"Sc": -0.005, "Fe": 0.049}, "spins along a": {"Sc": -0.002, "Fe": 0.048}}}, "ground_state": {"method": "r²SCAN", "program": "dft", "energy_above_hull_meV_per_atom": 180, "magnetic_order": "antiferromagnetic"}, "notes_on_the_results": {"notes": ["In the calculated order, spins are parallel out to 4.16 Å, and opposed in all of the Fe–Fe pairs at 4.47 Å and in none at 4.79 Å. The real crystal's pattern can be another.", "Spin–orbit coupling is added to the collinear state by second variation. In r²SCAN the spin moments within atomic spheres are Sc ±0.14, Fe ±2.21, Ga ±0.07 μB.", "The easiest direction is c. Spins along a cost 0.0397 meV per magnetic atom more, and along b, the hardest, 0.0674. The barrier between the first two is K = 0.152 MJ/m³, to within about 0.007 from the k-points and how they are summed.", "In meV per magnetic atom, the energy along a less that along c is made of +0.055 from spin–orbit coupling in second variation with smearing, +0.004 from removing the smearing and −0.019 from the dipolar fields between the atoms (without a sample's shape). Half the change in each element's spin–orbit energy is Sc +0.006, Fe +0.068, Ga −0.019. That splits what two elements cause together equally between them, and would add up to the first part if second order were exact.", "Orbital moments are means over a site's atoms, projected on orthogonalised (Löwdin) atomic orbitals, in second variation, and positive where parallel to the atom's spin.", "The dipolar part is summed over the spin density of the run without spin–orbit coupling. It leaves out each atom's field on itself, taking an atom to be all the points that lie nearest to it. With touching spheres as the atoms, it would be −0.022 meV per magnetic atom, in place of −0.019.", "In its projected form, r²SCAN sees the spin density only along the direction that is being tested, so a tilt of the spins away from that direction has no exchange field.", "The finest k-mesh has 2,048 points. The directions' energies are summed on it by tetrahedra, which have no smearing but converge more slowly with the k-mesh. The density, the spin and orbital moments and the elements' shares have a Gaussian smearing of 0.1 eV. The PAW data and the cutoff, of 561 eV, are the defaults of the DFT code."]}, "run_times": {"this_property": ["r²SCAN single point (10 atoms, 256 k-points, spin-polarised): 43 s on 4 vCPUs (Intel Xeon).", "NumPy and SciPy, dipolar sum over the spin density: 6 s on 4 vCPUs (Intel Xeon).", "r²SCAN single point with force-theorem magnetic anisotropy, continued from the converged state (10 atoms, 256 k-points, 2,048-point k-mesh for the non-self-consistent bands, spin-polarised): 9.7 min on 4 vCPUs (Intel Xeon).", "Together these used 42 vCPU-minutes."]}}